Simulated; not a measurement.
{"formula": "Ru3Al2Si3", "space_group": "P-1", "property": "refractive index and optical absorption", "method": {"name": "r²SCAN by independent particles, moved to HSE06's gap, without excitons, local fields, phonons or spin–orbit coupling", "program": "dft"}, "notes": ["The onsets share the error of HSE06's gap. In our tests on 13 compounds of Ru, Rh or Os without moments, to which it gave under 2.3 eV, HSE06's gap was always wider than the measured one, by 0.35 eV on average.", "Coordinates of k are in the reciprocal axes of the conventional cell.", "The remaining notes are on the crystal's structure and ground state.", "In an intermetallic compound, boride, carbide or silicide of a transition metal, the gap in r²SCAN can be too wide as well as too narrow."], "caution": "Some of these results are doubtful; see the notes after them.", "values": {"refractive_index_at_long_wavelengths": 4.4, "electronic_permittivity": 19.4, "refractive_index_at_589_nm": 4.71, "refractive_index_at_589_nm_by_polarisation": {"at 21° from b": 4.27, "nearly perpendicular to the ab plane": 4.73, "at 32° from a": 5.11}, "birefringence_at_long_wavelengths": 0.344, "birefringence_at_589_nm": 0.841, "abbe_number": null, "onset_of_direct_absorption_at_1_per_μm_eV": 0.62, "onset_above_band_gap_eV": 0.02, "onset_of_direct_absorption_at_10_per_μm_eV": 1.31, "direct_absorption_at_589_nm_per_μm": 34, "efficiency_of_an_ideal_solar_cell_0.5_μm_thick_by_direct_absorption_percent": 18.3}, "structure": {"cell": {"a": 4.756, "b": 6.635, "c": 7.817, "alpha": 102.7, "beta": 106.35, "gamma": 100.59}, "sites": [["Ru", "2i", 0.0399, 0.2886, 0.4217], ["Ru", "2i", 0.1372, 0.32, 0.0571], ["Ru", "2i", 0.3683, 0.0269, 0.2343], ["Al", "2i", 0.048, 0.643, 0.2681], ["Al", "2i", 0.4219, 0.6749, 0.0592], ["Si", "2i", 0.1891, 0.9771, 0.8884], ["Si", "2i", 0.2657, 0.0253, 0.5227], ["Si", "2i", 0.4589, 0.5848, 0.6484]], "relaxed_in": "r²SCAN", "starting_structure": "a guess, made by putting other elements into another crystal's structure, and relaxing or resizing it with learned potentials"}, "ground_state": {"method": "r²SCAN", "program": "dft", "energy_above_hull_meV_per_atom": 0, "magnetic_order": "none"}, "notes_on_the_results": {"notes": ["The shift to HSE06's gap, of 0.41 eV, is probably set by d or f levels. It would then be false for the other transitions, and this spectrum far from the real one.", "Every transition is moved up by 0.41 eV, which makes the least direct gap 0.60 eV, as in HSE06. That is also its band gap.", "The transition across r²SCAN's least direct gap, at the zone-boundary point k = (0, 0.5, 0), is weak: its Kane energy 2|p|²/m is 0.75 eV, as a mean over polarisations. The first transition at that point whose mean Kane energy is 1 eV or more lies 1.88 eV higher.", "Some polarisation reaches 1 per μm at 0.60 eV, and at 1.08 eV all of them do, a spread of 0.47 eV. The first polarisation lies at 33° from b and the last at 50° from a, 89° apart.", "Up to 8 eV, the mean ε₂, smoothed, has peaks of 16 at 2.9 eV and 15 at 6.6 eV.", "Light of 589 nm lies above the direct gap, so the index there is the real part of a complex one, which we haven't tested and which can change fast with the wavelength. The mean index doesn't rise from 656 nm to 486, where it is 4.99 and 4.20, so it has no Abbe number.", "Sunlight (AM1.5G) offers 62.1 mA/cm² above the band gap of 0.60 eV, of which a film 500 nm thick on a mirror, with no reflection at its front, absorbs 59.8. With only the radiative loss of a perfect absorber with that gap, a film's efficiency would be 18.3%. That is as uncertain as the absorption near the edge.", "The shift exceeds the gap that it corrects, so the strength of the absorption near the edge is uncertain."], "on_the_method": {"known_error": "In our test on pyrite, in which so large a shift was set by d levels, this method put the edge of absorption over 1 eV too high."}}, "run_times": {"this_property": ["HSE06 single point with band energies, 2 runs (16 atoms, 72 k-points): 46 s (bands at 7 k-points) and 50 s (bands at 9 k-points) on 16 vCPUs (AMD EPYC).", "r²SCAN single point with independent-particle optics, 2 runs (16 atoms, 160 k-points): 20 s (1 k-point for the optics, 49 empty bands) and 6.3 min (79 empty bands) on 16 vCPUs (AMD EPYC).", "Together these used 2.2 vCPU-hours."]}}